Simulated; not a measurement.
{"material": "amorphous SiO₂/largely crystalline HfO₂ with an oxide layer of 75% Y and 25% W", "family": "dipole layers between amorphous silica and largely crystalline hafnia", "design": {"dopant": "Y", "codopant": "W", "share": 25}, "added_cations_1e14_per_cm2": {"W": 1.81, "Y": 5.44}, "method": "Learned potentials made this structure. NEP89 quenched the two films, and PET-MAD relaxed them, and then, with every mass set to 25 u, melted the middle of the stack at 5000 K, held it at 3200 K for 4.5 ps, cooled it to 1400 K in 9 ps and then to 100 K, and relaxed it. r²SCAN at 500 eV (PAW, Γ point, dipole correction) then relaxed it for up to 12 steps, towards 0.12 eV/Å. Atoms tagged 0 stayed where the potentials put them, and those tagged 2 moved as one body. The undoped stacks' and crystalline oxides' values were calculated beforehand in the DFT code, with the same PAW files. A threshold shift is the vacuum step of a blank, which is the same stack with a layer of HfO₂, less this stack's.", "check_against_measurements": "This method missed its check: for six elements, differences between mean shifts were 0.32 V off, where 0.25 was allowed and predicting no change gives 0.44. That supports a large change's direction, and not its size. The other quantities are unchecked. No measured shift was compared for W. Measured with Y alone, in other stacks: −0.14 V for 0.1 nm of its oxide, and −0.22 V for 0.7 nm (Zheng et al., IEEE Transactions on Electron Devices, 2022).", "limits": "There is no silicon channel, gate metal or fixed charge, and the layer was put at the interface by hand. The potentials have no explicit long-range electrostatics. PET-MAD's energies favour large dipoles more than r²SCAN's do, so it probably exaggerates differences between layers. The slab's free faces can set its gap. The melt's height is fixed by an assumed volume for each oxide, which the added thickness mostly repeats.", "note": "This is one small glass. Its step scatters from glass to glass by 0.6 to 1.2 V, depending on the layer, so only the mean of many is a prediction. A state's shares are as the DFT code divides it among the atoms, and another division would give other shares.", "zero_of_the_shifts": "The blank only adds HfO₂ to HfO₂, which should shift nothing, yet its vacuum step lies 0.26 ± 0.05 V from that of the stack with no layer, for an unknown cause. So the zero of these shifts is unsure by about that much, and those from the blank were mostly more negative than the measured ones.", "threshold_shift_of_all_cells_V": {"mean": -0.401, "standard_error": 0.072, "cells": 128, "mean_from_the_stack_with_no_layer": -0.137}, "r2SCAN": {"vacuum_step_hafnia_less_silica_eV": -1.897, "slab_gap_eV": 3.364, "highest_filled_state_shares": {"O": 0.95, "Si": 0.0, "Hf": 0.05, "Y": 0.0, "W": 0.0}, "lowest_empty_state_shares": {"O": 0.39, "Si": 0.0, "Hf": 0.09, "Y": 0.01, "W": 0.51}, "threshold_shift_V": 0.795, "largest_force_left_eV_per_angstrom": 0.08, "dopants": {"W": {"effective_coordination_number": 4.59, "oxygen_bond_angstrom": 1.836, "share_of_its_oxygens_on_Si": 0.0, "share_of_its_oxygens_on_Hf": 0.7}, "Y": {"effective_coordination_number": 4.97, "oxygen_bond_angstrom": 2.265, "share_of_its_oxygens_on_Si": 0.44, "share_of_its_oxygens_on_Hf": 0.48}}, "Si_O_Si_bridges": 42, "oxygens_on_one_Si": 12, "O_O_bonds": 0}, "structure_from_the_learned_potentials": {"cell_angstrom": [10.5, 10.5, 30.0], "elements": "O Si O Si O O Si Si O Si O Si O O O O Si O O O O Si Si O O O Si O O O O O Si O O O O Si O O O O Si O O Si Si Si O O O Si O O Si O O O O O O Si Si O O O O O Si Si Si Si O O O O O Hf O Hf O Hf O O O O Hf O O O Hf O O O Hf Hf O O O O O Hf O O O Hf O O O O O Hf Hf Hf Hf Hf Hf O O Hf O O O O Hf Hf O Hf O O Hf O Hf O O O O Hf Hf Hf O O O O Y O O O O O O W O W Y O O O O O Y O O Y O Y Y", "tags": "11000111100000111010100001100110101010001001010000001100100111111111110012121112111122121221121111122122122212211212212221221212222211112212121111111111111111111111111", "positions_angstrom": [[4.948, 1.107, 14.254], [6.794, 1.088, 10.83], [5.775, 4.204, 5.746], [0.482, 7.724, 6.39], [7.397, 4.171, 7.756], [2.931, 4.214, 10.26], [4.498, 0.699, 12.782], [1.72, 10.358, 12.263], [8.115, 0.922, 11.801], [7.151, 4.893, 6.309], [1.87, 5.605, 8.625], [2.647, 4.184, 8.635], [4.549, 8.046, 6.647], [10.038, 4.964, 7.621], [6.963, 2.382, 9.843], [6.954, 5.297, 10.772], [6.438, 6.632, 10.059], [0.224, 9.252, 5.845], [7.731, 7.633, 9.809], [6.677, 8.81, 7.76], [5.452, 1.427, 11.666], [1.114, 0.074, 6.298], [10.056, 5.0, 5.99], [2.691, 8.866, 8.55], [0.391, 0.531, 7.666], [1.516, 5.801, 12.003], [2.941, 5.578, 11.201], [0.072, 7.45, 7.965], [1.223, 1.496, 5.516], [10.14, 5.73, 10.118], [0.238, 0.625, 12.243], [8.544, 4.627, 5.485], [2.265, 8.396, 10.074], [0.797, 4.043, 5.509], [4.131, 5.256, 12.257], [3.434, 2.932, 5.801], [6.745, 10.19, 9.992], [5.918, 7.465, 7.278], [4.088, 4.281, 7.9], [10.306, 6.548, 5.507], [3.146, 7.06, 10.492], [8.363, 1.619, 7.851], [0.286, 5.98, 8.646], [9.487, 3.12, 11.878], [2.669, 10.062, 6.351], [4.697, 5.787, 13.686], [9.507, 0.617, 8.473], [7.537, 9.067, 9.106], [5.611, 6.534, 8.571], [2.092, 7.518, 6.338], [8.942, 9.605, 8.578], [4.738, 3.371, 6.703], [7.752, 2.882, 14.284], [9.894, 1.281, 9.9], [7.131, 2.637, 8.241], [1.788, 3.089, 7.763], [9.58, 6.773, 12.546], [5.706, 2.26, 7.474], [6.842, 6.506, 6.341], [4.652, 7.459, 13.639], [1.008, 1.366, 15.921], [9.614, 1.577, 11.471], [5.615, 8.316, 12.558], [5.602, 7.504, 11.165], [7.087, 8.548, 13.132], [2.331, 9.822, 10.839], [2.873, 0.944, 12.7], [0.751, 7.923, 10.57], [1.275, 2.406, 17.147], [0.211, 6.605, 11.386], [1.808, 2.898, 6.125], [3.081, 8.616, 6.985], [4.187, 8.307, 19.41], [2.047, 8.986, 24.511], [0.263, 3.955, 19.758], [5.548, 8.984, 24.507], [5.399, 9.328, 16.986], [0.289, 5.992, 20.424], [9.373, 7.782, 20.433], [3.798, 2.587, 24.073], [2.416, 2.516, 20.428], [3.921, 1.239, 20.241], [0.723, 1.405, 18.39], [1.173, 6.365, 15.94], [3.8, 4.056, 22.682], [7.3, 4.055, 22.691], [0.767, 10.076, 16.799], [2.056, 6.543, 24.455], [8.806, 5.318, 16.477], [0.297, 4.059, 22.694], [7.297, 2.582, 24.077], [3.79, 0.361, 18.398], [5.594, 0.205, 20.893], [9.047, 6.542, 24.462], [0.544, 2.042, 20.39], [9.301, 4.096, 18.31], [5.579, 5.82, 20.649], [0.19, 8.7, 15.493], [1.599, 7.641, 20.31], [2.051, 3.735, 24.503], [7.302, 1.33, 22.491], [7.461, 1.153, 20.249], [3.806, 6.584, 22.496], [0.29, 1.333, 22.496], [8.65, 2.608, 19.658], [5.55, 5.174, 22.979], [0.295, 9.305, 22.697], [7.301, 6.583, 22.5], [7.201, 7.631, 18.47], [3.796, 9.304, 22.69], [9.046, 3.734, 24.511], [5.452, 4.432, 19.016], [9.974, 6.968, 16.698], [3.799, 7.836, 24.083], [3.479, 6.665, 20.435], [0.297, 7.838, 24.09], [9.048, 5.174, 22.986], [2.103, 5.298, 20.986], [5.549, 1.29, 24.443], [7.298, 7.835, 24.087], [3.797, 1.33, 22.491], [9.269, 0.15, 20.746], [7.3, 9.302, 22.692], [5.549, 6.54, 24.456], [7.578, 9.236, 17.384], [0.296, 2.586, 24.081], [3.625, 5.378, 18.938], [5.549, 10.418, 22.974], [0.3, 6.585, 22.505], [9.046, 8.986, 24.515], [2.046, 10.422, 22.98], [5.545, 3.732, 24.503], [7.616, 6.649, 20.236], [1.745, 9.169, 18.3], [5.414, 2.576, 19.743], [8.924, 5.3, 20.924], [2.046, 1.294, 24.447], [9.046, 10.422, 22.98], [0.307, 9.188, 19.941], [2.051, 5.175, 22.981], [8.757, 2.59, 16.911], [9.044, 1.292, 24.454], [8.199, 7.826, 15.796], [5.264, 4.736, 17.071], [4.094, 1.162, 16.182], [1.709, 0.021, 20.777], [10.168, 6.13, 18.5], [9.697, 9.145, 17.931], [7.343, 0.254, 18.537], [2.79, 9.745, 16.096], [2.876, 2.781, 17.051], [3.768, 8.965, 17.79], [6.249, 5.395, 14.017], [7.661, 1.877, 15.728], [2.845, 5.081, 16.832], [8.14, 0.096, 15.566], [0.604, 3.855, 17.159], [4.714, 9.631, 12.448], [1.518, 9.092, 13.245], [3.578, 5.557, 14.817], [9.031, 8.732, 13.84], [3.476, 7.389, 16.932], [7.4, 5.038, 18.828], [2.41, 7.82, 14.792], [6.098, 2.026, 16.539], [6.815, 5.957, 16.208], [8.074, 4.634, 12.43]]}, "structure_after_r2SCAN": {"cell_angstrom": [10.5, 10.5, 30.0], "elements": "O Si O Si O O Si Si O Si O Si O O O O Si O O O O Si Si O O O Si O O O O O Si O O O O Si O O O O Si O O Si Si Si O O O Si O O Si O O O O O O Si Si O O O O O Si Si Si Si O O O O O Hf O Hf O Hf O O O O Hf O O O Hf O O O Hf Hf O O O O O Hf O O O Hf O O O O O Hf Hf Hf Hf Hf Hf O O Hf O O O O Hf Hf O Hf O O Hf O Hf O O O O Hf Hf Hf O O O O Y O O O O O O W O W Y O O O O O Y O O Y O Y Y", "tags": "11000111100000111010100001100110101010001001010000001100100111111111110012121112111122121221121111122122122212211212212221221212222211112212121111111111111111111111111", "positions_angstrom": [[5.191, 0.91, 14.105], [6.836, 1.094, 10.81], [5.775, 4.204, 5.746], [0.482, 7.724, 6.39], [7.397, 4.171, 7.756], [2.89, 4.201, 10.254], [4.555, 0.628, 12.674], [1.769, 10.391, 12.218], [8.152, 0.931, 11.793], [7.151, 4.893, 6.309], [1.87, 5.605, 8.625], [2.647, 4.184, 8.635], [4.549, 8.046, 6.647], [10.038, 4.964, 7.621], [7.006, 2.395, 9.842], [7.028, 5.268, 10.705], [6.482, 6.597, 10.013], [0.224, 9.252, 5.845], [7.757, 7.624, 9.784], [6.677, 8.81, 7.76], [5.454, 1.41, 11.57], [1.114, 0.074, 6.298], [10.056, 5.0, 5.99], [2.691, 8.866, 8.55], [0.391, 0.531, 7.666], [1.575, 5.852, 12.019], [2.963, 5.594, 11.146], [0.072, 7.45, 7.965], [1.223, 1.496, 5.516], [10.18, 5.729, 10.133], [0.272, 0.624, 12.243], [8.544, 4.627, 5.485], [2.265, 8.437, 10.066], [0.797, 4.043, 5.509], [4.234, 5.25, 12.083], [3.434, 2.932, 5.801], [6.77, 10.187, 10.0], [5.918, 7.465, 7.278], [4.088, 4.281, 7.9], [10.306, 6.548, 5.507], [3.143, 7.098, 10.478], [8.363, 1.619, 7.851], [0.286, 5.98, 8.646], [9.581, 3.123, 11.837], [2.669, 10.062, 6.351], [4.792, 5.733, 13.518], [9.507, 0.617, 8.473], [7.537, 9.067, 9.106], [5.611, 6.534, 8.571], [2.092, 7.518, 6.338], [8.942, 9.605, 8.578], [4.738, 3.371, 6.703], [7.776, 2.856, 14.075], [9.915, 1.261, 9.896], [7.131, 2.637, 8.241], [1.788, 3.089, 7.763], [9.612, 6.775, 12.521], [5.706, 2.26, 7.474], [6.842, 6.506, 6.341], [4.715, 7.41, 13.544], [0.825, 1.227, 15.574], [9.658, 1.578, 11.459], [5.616, 8.298, 12.444], [5.613, 7.448, 11.089], [7.077, 8.607, 12.984], [2.316, 9.902, 10.759], [2.942, 0.946, 12.7], [0.757, 7.956, 10.571], [1.275, 2.262, 16.743], [0.256, 6.626, 11.38], [1.808, 2.898, 6.125], [3.081, 8.616, 6.985], [4.28, 8.196, 19.121], [2.184, 8.854, 24.178], [0.384, 3.805, 19.432], [5.685, 8.852, 24.174], [5.469, 9.277, 16.693], [0.415, 5.84, 20.098], [9.474, 7.658, 20.144], [3.935, 2.455, 23.74], [2.572, 2.398, 20.117], [4.074, 1.104, 19.939], [0.854, 1.279, 18.054], [1.292, 6.273, 15.738], [3.938, 3.924, 22.349], [7.437, 3.923, 22.358], [0.84, 9.953, 16.483], [2.193, 6.411, 24.122], [8.91, 5.217, 16.143], [0.434, 3.927, 22.361], [7.434, 2.45, 23.744], [3.904, 0.257, 18.126], [5.735, 0.057, 20.568], [9.184, 6.41, 24.129], [0.731, 1.901, 20.053], [9.394, 3.985, 18.002], [5.701, 5.671, 20.343], [0.231, 8.564, 15.222], [1.708, 7.486, 19.95], [2.188, 3.603, 24.17], [7.439, 1.198, 22.158], [7.59, 1.047, 19.92], [3.943, 6.452, 22.164], [0.427, 1.201, 22.163], [8.685, 2.544, 19.332], [5.687, 5.042, 22.646], [0.432, 9.173, 22.364], [7.438, 6.451, 22.167], [7.257, 7.546, 18.202], [3.933, 9.172, 22.357], [9.183, 3.602, 24.178], [5.566, 4.297, 18.709], [10.054, 6.86, 16.405], [3.936, 7.704, 23.75], [3.595, 6.526, 20.112], [0.434, 7.706, 23.757], [9.185, 5.043, 22.654], [2.231, 5.156, 20.66], [5.686, 1.159, 24.11], [7.435, 7.703, 23.754], [3.934, 1.198, 22.158], [9.402, 0.037, 20.413], [7.437, 9.17, 22.359], [5.686, 6.408, 24.123], [7.608, 9.12, 17.08], [0.433, 2.455, 23.748], [3.742, 5.246, 18.628], [5.686, 10.286, 22.641], [0.437, 6.453, 22.172], [9.183, 8.854, 24.182], [2.183, 10.29, 22.646], [5.682, 3.6, 24.17], [7.734, 6.526, 19.933], [1.869, 9.044, 17.996], [5.541, 2.439, 19.432], [9.036, 5.153, 20.581], [2.183, 1.163, 24.114], [9.183, 10.29, 22.647], [0.403, 9.044, 19.632], [2.188, 5.043, 22.648], [8.876, 2.478, 16.622], [9.181, 1.16, 24.121], [8.24, 7.741, 15.559], [5.328, 4.582, 16.781], [4.282, 1.026, 15.99], [1.84, -0.114, 20.455], [10.242, 6.008, 18.2], [9.809, 8.994, 17.654], [7.503, 0.174, 18.204], [2.856, 9.666, 15.822], [2.877, 2.59, 16.575], [3.822, 8.842, 17.505], [6.34, 5.362, 13.848], [7.738, 1.788, 15.47], [2.912, 4.904, 16.546], [8.207, 0.0, 15.262], [0.673, 3.737, 16.839], [4.66, 9.566, 12.264], [1.623, 9.071, 13.114], [3.642, 5.43, 14.586], [9.026, 8.791, 13.658], [3.626, 7.274, 16.638], [7.486, 4.964, 18.454], [2.485, 7.686, 14.527], [6.225, 1.983, 16.36], [6.903, 5.854, 16.031], [8.169, 4.647, 12.356]]}, "run_times": ["melt and quench of 2 cells with the learned potential PET-MAD, 64 runs (167 atoms): 2,083 to 6,681 s each on 4 vCPUs (AMD EPYC, Intel Xeon).", "r²SCAN relaxation, 128 runs (167 atoms): 107 to 625 s each on 16 vCPUs (AMD EPYC, Intel Xeon).", "HSE06 single point, 4 runs (167 atoms): 434 to 575 s each on 16 vCPUs (AMD EPYC)."]}